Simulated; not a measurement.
{"formula": "Nb2O5", "space_group": "P1", "property": "point defect", "of": {"defect": "Cl on O's site", "site": ["O", "1a", 0.6228, 0.4037, 0.85]}, "method": {"name": "HSE06 supercell at one k-point, with the atoms held where r²SCAN left them after a search in PBEsol, and corrected for its size", "program": "VASP 6.6.1, with our DFT code for the band gap and the permittivities, and pydefect 0.10.1 for the correction"}, "notes": ["Only the nearest neighbours are listed, so longer bonds may be left out.", "In such a compound of Nb, HSE06's gap may be too wide as well as too narrow, and the levels' depths err with it.", "The remaining notes are on the crystal's structure and ground state.", "The gap in r²SCAN is typically 20 to 30% too narrow, by our tests."], "caution": "Some of these results are doubtful; see the notes after them.", "values": {"host_band_gap_eV": 3.05, "stable_charges": [1, 0], "further_charges_may_be_stable": true, "transition_levels": [{"charges": "+1/0", "above_valence_band_eV": null, "below_conduction_band_eV": null}]}, "structure": {"cell": {"a": 3.809, "b": 14.487, "c": 15.202, "alpha": 104.89, "beta": 97.24, "gamma": 97.51}, "sites": [["Nb", "1a", 0, 0, 0], ["Nb", "1a", 0.008, 0.8072, 0.262], ["Nb", "1a", 0.0754, 0.6235, 0.5349], ["Nb", "1a", 0.1689, 0.0757, 0.2613], ["Nb", "1a", 0.2097, 0.8895, 0.5351], ["Nb", "1a", 0.3432, 0.1587, 0.5313], ["Nb", "1a", 0.423, 0.1159, 0.7341], ["Nb", "1a", 0.5553, 0.3851, 0.7303], ["Nb", "1a", 0.6019, 0.1988, 0.0042], ["Nb", "1a", 0.688, 0.651, 0.7304], ["Nb", "1a", 0.7101, 0.4674, 0.0036], ["Nb", "1a", 0.768, 0.2745, 0.2655], ["Nb", "1a", 0.8255, 0.9214, 0.733], ["Nb", "1a", 0.8357, 0.7285, -0.0005], ["Nb", "1a", 0.928, 0.5461, 0.266], ["Nb", "1a", 0.9405, 0.3532, 0.5325], ["O", "1a", 0.0117, 0.481, 0.5476], ["O", "1a", 0.0267, 0.3696, 0.6881], ["O", "1a", 0.0755, 0.1592, 0.9925], ["O", "1a", 0.0913, 0.0523, 0.1314], ["O", "1a", 0.1092, 0.9524, 0.2643], ["O", "1a", 0.1387, 0.871, 0.4155], ["O", "1a", 0.1511, 0.7612, 0.5462], ["O", "1a", 0.1703, 0.6519, 0.6942], ["O", "1a", 0.2131, 0.4517, 0.9858], ["O", "1a", 0.2555, 0.2392, 0.2746], ["O", "1a", 0.2619, 0.1178, 0.4089], ["O", "1a", 0.3082, 0.0476, 0.5731], ["O", "1a", 0.3274, 0.9517, 0.7067], ["O", "1a", 0.3563, 0.7397, 0.9881], ["O", "1a", 0.4061, 0.5345, 0.2771], ["O", "1a", 0.4386, 0.3228, 0.5587], ["O", "1a", 0.4579, 0.227, 0.6925], ["O", "1a", 0.5049, 0.1567, 0.8565], ["O", "1a", 0.5127, 0.0353, 0.9908], ["O", "1a", 0.5456, 0.8228, 0.2799], ["O", "1a", 0.5936, 0.6226, 0.571], ["O", "1a", 0.614, 0.5133, 0.7192], ["O", "1a", 0.6228, 0.4037, 0.85], ["O", "1a", 0.6622, 0.3221, 1.0011], ["O", "1a", 0.677, 0.2222, 0.134], ["O", "1a", 0.6936, 0.1153, 0.273], ["O", "1a", 0.7388, 0.905, 0.5773], ["O", "1a", 0.7534, 0.7935, 0.7177], ["O", "1a", 0.7692, 0.695, 0.8523], ["O", "1a", 0.7851, 0.5934, 0.9846], ["O", "1a", 0.8139, 0.5069, 0.1333], ["O", "1a", 0.8325, 0.3995, 0.2702], ["O", "1a", 0.8555, 0.3051, 0.4093], ["O", "1a", 0.869, 0.1975, 0.5442], ["O", "1a", 0.8972, 0.0771, 0.7213], ["O", "1a", 0.9118, 0.9694, 0.8561], ["O", "1a", 0.9329, 0.8749, 0.9952], ["O", "1a", 0.9397, 0.7677, 0.1322], ["O", "1a", 0.9814, 0.6812, 0.2809], ["O", "1a", 0.9927, 0.5796, 0.4129]], "relaxed_in": "r²SCAN", "starting_structure": "a calculated one from the Materials Project"}, "ground_state": {"method": "r²SCAN", "program": "our DFT code", "energy_above_hull_meV_per_atom": 0, "magnetic_order": "none"}, "notes_on_the_results": {"notes": ["Charges from +1 to −1 were calculated, in a supercell of 168 atoms whose images lie 11.4 Å apart. There, at one mean-value k-point, away from Γ, VASP relaxed twelve defect structures with PBEsol, and then, with r²SCAN, the best at each charge that the defect held. A relaxation stops, often at its first step in the second functional, once it is predicted to gain under 4 meV more in the first or 8 meV in the second, and that gain is counted. One that runs out of steps may have up to 50 meV left. The size correction (after Kumagai and Oba) uses a static permittivity of 25 to 42 by axis. Of three sites it is on the one that is lowest at a charge of +1, by 0.40 and 2.57 eV in PBEsol. Its other charges were started only there, and on another site its levels may differ. Of the 40 sites that O has, only three were calculated.", "VASP then ran HSE06 on two of the defect's structures and on the perfect cell, with the atoms held. Those are the states that were stable in r²SCAN or might become so, and the hybrid hasn't tested any other charge. The valence-band top is the perfect cell's highest level, moved by r²SCAN's step from its k-point to the true top, and the gap of 3.0 eV is HSE06's by our DFT code.", "As the Fermi level rises through the gap, the defect's charge goes from +1 to 0. (+1/0) isn't settled: at a charge of 0, the study in r²SCAN, with self-interaction taken out, traps its electron, and the hybrid binds it less than that study does, and by under 0.6 eV if at all, on a structure from that study. It isn't known whether the defect can turn negative.", "Counting from the valence-band top, the study from r²SCAN's energies, in the same gap, has (+1/0) at 2.75 eV. That study's energy at a charge of 0 isn't plain r²SCAN's, whose self-interaction tends to spread a carrier. The trapped electron's energy is taken from its orbital, as calculated in the same structure without that carrier.", "At a charge of +1, it has 2 Nb at 2.25 to 2.66 Å and 1 O at 2.74 Å, where O had 2 Nb at 1.75 to 2.24 Å and 1 O at 2.84 Å, and lies 0.6 Å off the site.", "At a charge of −1 the extra electrons spread widely from each of the search's usual starting structures that settled in PBEsol, whose conduction band lies too low. So three distorted starting structures were relaxed again at a k-point where that band lies 0.38 eV higher. None gave a settled structure with those electrons localised in the gap. A DX centre isn't ruled out.", "These further numbers aren't settled. A state at a charge of 0 isn't counted, since a carrier is bound less than in r²SCAN with its self-interaction taken out. If it is counted, then by HSE06's own states, at +1 and 0, (+1/0) lies 0.05 eV below the conduction-band bottom.", "No starting structure put a second electron into the first one's distortion, so a state with two may lie lower than any here, which would deepen its level or add one.", "Another form of this crystal is 4 meV per atom lower, so this one may be unstable to a distortion that this supercell can't hold."], "on_the_method": {"known_error": "Twenty donors' levels were 0.13 eV from measured ones on average, but the eight deeper than 0.1 eV were 0.3 off and the worst 1.2."}}, "run_times": {"this_property": ["Our DFT code, r²SCAN single point, 2 runs (56 atoms): 33 s (16 k-points) and 87 s (56 k-points) on 16 vCPUs (Intel Xeon).", "Our DFT code, HSE06 single point with band energies (56 atoms, 10 k-points, bands at 3 k-points): 11 min on 32 vCPUs (Intel Xeon).", "Our DFT code, r²SCAN single point with band energies (56 atoms, 24 k-points, bands at 4 k-points): 13 s on 16 vCPUs (AMD EPYC).", "Our DFT code, r²SCAN DFPT Γ-point phonons, permittivity and Born charges with their ground state (56 atoms, 24 k-points, further k-points of its own for the field's response): 20 min on 16 vCPUs (AMD EPYC).", "pydefect, finite-size charge corrections, 15 runs: 3 to 7 s each on 4 vCPUs, summing to 58 s.", "Its runs, timed or not, include those on the perfect crystal, and the semilocal search for the defect's structures."]}}